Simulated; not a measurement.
{"formula": "PuIClF", "space_group": "R3m", "property": "magnetic ground state among collinear orders", "method": {"name": "r²SCAN+rVV10", "program": "dft", "known_error": "On compounds of Ce, Yb and the actinides in our tests, it told rightly whether a magnet has a net moment or is an antiferromagnet in 29 of 41, and gave moments to 30 of 43 that have no magnetic order."}, "notes": ["The moments are spins alone, and a site's is that within a sphere whose radius is about 0.4 of its atom's shortest bond.", "The values with spin–orbit coupling rest on a further run, with no atom moved and the spins started along c. All the others leave it out. A small change in an actinide's spin doesn't show that the coupling matters little.", "A partly filled 5f shell has several states in r²SCAN, and a calculation can end in one that is up to 0.1 eV per atom above the lowest, with another gap and another ranking of the magnetic orders.", "The moments on plutonium are the spins alone, without the orbital moment, which opposes the spin and is usually as large or larger. The real moments on plutonium, and their order, may be quite different, or they may vanish. With five 5f electrons plutonium's real moment is about 1 μB at most, and with six it is zero, so a larger spin here doesn't mean a larger real moment.", "r²SCAN puts the filled 5f levels of plutonium too high and the empty ones too low, so the real gap may be much wider than r²SCAN's, as it was by 1.5 to 2 eV in our tests of three dioxides."], "caution": "Some of these results are doubtful; see the notes after them.", "values": {"magnetic_order": "ferromagnetic", "kind_of_order_is_decided_in_this_method": false, "net_moment_μB_per_formula_unit": 5.0, "magnetisation_T": 0.56, "site_moments_μB": {"Pu": 4.47, "I": -0.04}, "with_spin_orbit": {"sizes_of_spin_moments_μB": {"Pu": 4.3}, "net_spin_moment_μB_per_formula_unit": 4.84}, "without_it_on_the_same_k_points": {"sizes_of_spin_moments_μB": {"Pu": 4.47}, "net_spin_moment_μB_per_formula_unit": 5.0}, "list_of_orders_from_another_structure_or_filling": [{"order": "parallel spins", "energy_meV_per_magnetic_atom": 0}, {"order": "spins opposed in none of the Pu–Pu pairs at 4.14 Å and all at 7.42 Å", "energy_meV_per_magnetic_atom": 0.2}, {"order": "spins opposed in all of the Pu–Pu pairs at 4.14 Å and all at 7.42 Å", "energy_meV_per_magnetic_atom": 3.1}, {"order": "spins opposed in half of the Pu–Pu pairs at 4.14 Å and all at 7.42 Å", "energy_meV_per_magnetic_atom": 4.6}]}, "structure": {"cell": {"a": 4.147, "c": 21.117}, "sites": [["Pu", "3a", 0, 0, 0], ["I", "3a", 0, 0, 0.2278], ["Cl", "3a", 0, 0, 0.4124], ["F", "3a", 0, 0, 0.6663]], "relaxed_in": "r²SCAN+rVV10", "starting_structure": "a calculated one from the Alexandria database"}, "ground_state": {"method": "r²SCAN+rVV10", "program": "dft", "energy_above_hull_meV_per_atom": 4}, "notes_on_the_results": {"notes": ["By their coarse meshes of k-points, the list's energies can be several meV off.", "The runs in the list of orders had another structure, spin state or filling of the orbitals than the ground state, so their energies don't measure the coupling of its spins.", "The magnetic order is undecided, since the lowest states are too close to rank with confidence. One of them has opposed spins and no net moment, and the values are for another.", "This is the lowest state found from 19 collinear starts. The list's distances and energies, per Pu, are from rougher runs with fewer k-points, on one structure close to the final one. With the two compared states relaxed and with the full k-points, the best other state lies 0.2 meV per Pu higher. In the rougher runs, an opposed order at +3.1 meV per Pu has a gap in r²SCAN+rVV10 that is 0.05 eV wider than parallel spins'. The list leaves out further states, from +4.6 up.", "Parallel spins gain 141 meV per Pu on leaving the crystal's symmetry, under which the electrons share a degenerate level's orbitals equally. That comes from filling some of those orbitals rather than others, together with the distortion, and mostly from the filling if the atoms hardly move.", "Spin–orbit coupling, which the search of orders leaves out, splits an f shell's levels by itself, so the real crystal may gain nothing by distorting.", "A distortion to a lower symmetry strains the crystal by up to 0.5% and shifts atoms by up to 0.01 Å, which is averaged out in the structure that is given. Before that averaging, Pu has 3 F (1 at 2.38 and 2 at 2.40 Å)."]}}